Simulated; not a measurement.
{"formula": "La2MgGeO6", "space_group": "R-3", "property": "self-trapping of a carrier as a small polaron", "of": {"carrier": "electron"}, "method": {"name": "r²SCAN supercell at one k-point, searched from several distortions in PBEsol, with the carrier's self-interaction avoided by taking its energy from an orbital of the distorted, neutral cell and its forces from a run with a twentieth of it, and corrected for the cell's size", "program": "VASP 6.6.1, with our DFT code for the permittivities, and pydefect 0.10.1 for the correction", "known_error": "In 34 cases in oxides and halides, of which only three were free holes, it agreed with measurement on whether a carrier traps itself."}, "notes": ["The remaining notes are on the crystal's structure and ground state.", "The gap in r²SCAN is typically 20 to 30% too narrow, by our tests."], "caution": "Some of these results are doubtful; see the notes after them.", "structure": {"cell": {"a": 5.521, "c": 13.334}, "sites": [["La", "6c", 0, 0, 0.2506], ["Mg", "3a", 0, 0, 0], ["Ge", "3b", 0, 0, 0.5], ["O", "18f", 0.0148, 0.4494, 0.2477]], "relaxed_in": "r²SCAN", "starting_structure": "a measured one from the Crystallography Open Database"}, "values": {"trapping_energy_eV": null}, "ground_state": {"method": "r²SCAN", "program": "our DFT code", "energy_above_hull_meV_per_atom": 0, "magnetic_order": "none"}, "notes_on_the_results": {"notes": ["The supercell has 70 atoms, and its images lie 9.5 Å apart. In that cell, at one mean-value k-point, away from Γ, VASP relaxed two starting distortions with PBEsol, and then with r²SCAN the two lowest that stayed localised. In r²SCAN, at that k-point, the undistorted cell's lowest empty orbital is 96% on La, counting only what lies within spheres about the atoms, which would miss much of it if it is s-like. The electron's level is the energy of the lowest empty orbital of the distorted, neutral cell.", "Self-trapping energy: not settled, since the electron is bound by 0.49 eV on La, whose empty 4f levels r²SCAN puts too low, so neither the site nor the energy can be trusted.", "In the lowest state whose relaxation finished in r²SCAN, the electron traps itself and gains 0.49 eV over a free one at the conduction-band bottom, and its level lies 1.46 eV below that edge. These numbers, and the structure below, are only for information and may be wrong.", "96% of its orbital is on one La. The La's 12 bonds to O, of 2.43 to 3.09 Å, change by between −0.03 and +0.17 Å.", "These energies already include pydefect's correction for the cell's small size, mostly for the ions' polarisation beyond it. It lowers the electron's energy by 0.41 eV and deepens its level by 0.82 eV, but those parts depend on the supercell. The correction uses a high-frequency permittivity of 4.3 to 4.4 by axis, and a static permittivity of 22 to 33 by axis.", "The remaining notes are on the crystal's structure and ground state.", "The crystal's relaxation began in space group R3 with 10 atoms in the primitive cell, and ended within 0.03 Å of the higher symmetry of space group R-3."]}, "run_times": {"this_property": ["Our DFT code, r²SCAN single point, 2 runs (10 atoms): 4 s (80 k-points) and 6 s (7×7×7 k-mesh) on 4 vCPUs (AMD EPYC).", "Our DFT code, r²SCAN DFPT Γ-point phonons, permittivity and Born charges with their ground state (10 atoms, 80 k-points, further k-points of its own for the field's response): 17 s on 16 vCPUs (AMD EPYC).", "pydefect, finite-size charge corrections, 4 runs: 4 to 5 s each on 4 vCPUs (AMD EPYC), summing to 18 s."]}}